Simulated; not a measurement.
{"formula": "Ba3Pt2Au", "space_group": "Cmmm", "property": "Mössbauer parameters", "of": {"nucleus": "197Au"}, "method": {"name": "r²SCAN", "program": "dft", "known_error": "Those of linear gold(I) were 11 to 38% too small, and those of square-planar gold(III) up to 1.9 mm/s off, most of all where the measured one is near zero."}, "notes": ["Spin–orbit coupling is left out, which can move the gradients at and beside Pt and Au. In our tests it moved some heavy elements' by next to nothing, and Bi's in Bi₂Se₃ by over half.", "Where the asymmetry is near 1, the signs and Vzz's axis say little.", "The line was fitted to shifts from −1.47 to +2.45 mm/s, so one outside that range may be further off."], "values": {"sites": {"Au": {"isomer_shift_mm_per_s": null, "quadrupole_splitting_mm_per_s": -0.29, "Vzz_1e21_V_per_m2": -2.44, "asymmetry": 0.87, "Vzz_axis": "along c"}}}, "structure": {"cell": {"a": 5.496, "b": 16.324, "c": 3.88}, "sites": [["Ba", "2a", 0, 0, 0], ["Ba", "4i", 0, 0.326, 0], ["Pt", "4j", 0, 0.1624, 0.5], ["Au", "2c", 0.5, 0, 0.5]], "relaxed_in": "r²SCAN", "starting_structure": "a calculated one from the Alexandria database"}, "ground_state": {"method": "r²SCAN", "program": "dft", "energy_above_hull_meV_per_atom": 50, "magnetic_order": "none"}, "notes_on_the_results": {"notes": ["The parameters are for atoms at rest. Velocities are for the γ ray of 77.3 keV. The splitting has the sign of eQVzz, for the ground level's tabulated quadrupole moment Q of +547 mb (Stone, IAEA, INDC(NDS)-0833, 2021).", "At Au the isomer shift comes out as +8.06 mm/s.", "At Au, a coarser mesh of k-points changes the quadrupole splitting by 0.03 mm/s.", "By Löwdin's projections in the DFT code, Au's d orbitals hold 9.73 electrons, and dxy + dx²−y² − (dxz + dyz)/2 − dz² is 0.00, with z along the axis of Vzz. These counts move charge from anions to cations, so they compare only between sites with like neighbours, and to about 0.03 electron. A positive imbalance makes Vzz more positive, but uneven p orbitals, which aren't counted, often outweigh it.", "The isomer shift is against a source in Pt, from the density at the nucleus by a straight line that is fitted to the measured shifts of 12 sites. It misses those by nearly a fifth of their range, so the shift isn't given as a value."]}, "run_times": {"this_property": ["r²SCAN single point with electric field gradients (6 atoms, 2,304 k-points): 2.4 min on 4 vCPUs (Intel Xeon).", "r²SCAN single point with electric field gradients on a coarser k-mesh as a check (6 atoms, 1,080 k-points): 89 s on 4 vCPUs (Intel Xeon).", "r²SCAN single point (6 atoms, 486 k-points): 26 s on 4 vCPUs (AMD EPYC).", "Together these used 17 vCPU-minutes."]}}